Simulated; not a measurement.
{"formula": "CoGa2O4", "space_group": "Imma", "property": "relaxed structure and ground state", "method": {"name": "PBE+D3", "program": "dft", "in_general": "The crystal is relaxed with density functional theory in a plane-wave PAW code, using PBE+D3, with spin. That is PBE, a GGA functional, with the D3(BJ) correction for dispersion forces. DFT starts from a learned potential's guess (PET-MAD or PET-OMat) where that lies near the starting structure, and from the starting structure too where the guess goes far. A few collinear magnetic orders are tried wherever a moment survives, and the relaxation keeps the starting symmetry unless such an order lowers it. All this is at 0 K, for perfectly ordered crystals, without zero-point energy, spin–orbit coupling or a Hubbard U.", "caveats": ["The ground state's runs didn't search the filling of the open d or f shell, so a state of lower energy, perhaps with a gap, may have been missed.", "The real crystal is a cubic spinel with somewhat over half its Co on octahedral sites, mixed with Ga, and the rest on tetrahedral ones. This is an ordered model with all of it on octahedral sites, in Imma, whose a and b axes lie at 45° to the cube's."]}, "caution": "Some of these results are doubtful; see the notes after them.", "structure": {"cell": {"a": 5.752, "b": 5.98, "c": 8.454}, "sites": [["Co", "4c", 0.25, 0.25, 0.25], ["Ga", "4a", 0, 0, 0], ["Ga", "4e", 0, 0.25, 0.6348], ["O", "8h", 0, 0.0055, 0.2354], ["O", "8i", 0.2362, 0.25, 1.0003]], "relaxed_in": "PBE+D3", "starting_structure": "a calculated one from the Alexandria database", "before_relaxation": {"space_group": "Imma", "cell": {"a": 5.86, "b": 6.003, "c": 8.452}, "sites": [["Co", "4c", 0.25, 0.25, 0.25], ["Ga", "4a", 0, 0, 0], ["Ga", "4e", 0, 0.25, 0.6348], ["O", "8h", 0, 0.0065, 0.2361], ["O", "8i", 0.2352, 0.25, 0.9984]]}}, "values": {"volume_Å3_per_atom": 10.39, "density_g_per_cm3": 5.99, "formation_energy_eV_per_atom": -1.535, "band_gap_eV": 0.0, "magnetic_order": "antiferromagnetic", "net_spin_moment_μB_per_formula_unit": 0.0, "largest_atomic_spin_moment_μB": 2.45}, "notes_on_the_results": {"notes": ["Relaxed CoGa₂O₄: space group Imma, 14 atoms in the primitive cell, 10.39 Å³ per atom, 5.99 g/cm³", "Neighbours: Co has 6 O (4 at 2.05 and 2 at 2.11 Å) [CoO₆ octahedron, angles 85 to 95°]. Ga1 has 6 O (2 at 1.99 and 4 at 2.02 Å) [GaO₆ octahedron, angles 85 to 95°]. Ga2 has 4 O (2 at 1.88 and 2 at 1.90 Å) [GaO₄ tetrahedron]. O1 has 2 Ga at 1.88 and 1.99 Å and 2 Co at 2.05 Å. O2 has 3 Ga (1 at 1.90 and 2 at 2.02 Å) and 1 Co at 2.11 Å. The shortest Co–Co distance is 2.88 Å, Co–Ga 2.96 Å and Ga–Ga 2.99 Å.", "Formation energy: −1.535 eV per atom, from ferromagnetic hcp Co (space group P6_3/mmc), α-Ga (space group Cmce) and O₂ molecules.", "Magnetism: antiferromagnetic, with no net moment. Spins are parallel out to 2.88 Å, and opposed in half of the Co–Co pairs at 5.18 Å and in none at 5.75 Å. The spins form alternating (011) layers, 4.9 Å apart. The moments within atomic spheres, whose radii are about 0.4 of each atom's shortest bond and so grow with it, are Co ±2.45, O1 ±0.11, O2 ±0.04 μB.", "This is the lowest state found from nine collinear starts. On the structure to which parallel spins first relaxed, rougher runs with fewer k-points give the states these energies in meV per Co, by the share of Co–Co pairs that are opposed: this order (none at 2.87 Å and half at 5.18 Å), −27; none at 2.87 Å and all at 5.18 Å, −13.9; parallel, 0; all at 2.87 Å and none at 5.18 Å, +4.0. With each relaxed and with the full k-points, this state lies 15.7 meV per Co below parallel spins. The list leaves out further states, from +6.5 up.", "Parallel spins gain 14.7 meV per Co by a distortion that changes the crystal's symmetry, to which an opposed order led, and the comparison allows for that.", "This order strains the crystal by up to 0.3% and shifts atoms by up to 0.02 Å, which is averaged out in the structure above.", "Band gap (PBE+D3): none, or under 0.05 eV, as the valence and conduction bands touch or nearly do. They are at most 0.04 eV apart, and the search goes no further. The density of states at the Fermi level, averaged over about 0.1 eV, is 0.07 per eV per atom."], "on_the_method": {"caveats": ["D3's coefficients change steeply with this crystal's size, which may have given it a false cell, energy, modulus or magnetic order."]}}, "run_times": {"this_calculation": ["The learned potential PET-OMat, first guess at the structure, which DFT may not use (14 atoms): 7 s on 4 vCPUs (AMD EPYC).", "PBE+D3 single point, 7 runs: from 3 s (14 atoms, 5×5×5 k-mesh, light settings) to 18 s (28 atoms, 64 k-points, spin-polarised, light settings) on 4 vCPUs (AMD EPYC), summing to 75 s.", "PBE+D3 single point, 12 runs (spin-polarised): from 5 s (28 atoms, 64 k-points, light settings) to 2.2 min (28 atoms, 288 k-points) on 16 vCPUs, summing to 6.7 min.", "PBE+D3 single point (28 atoms, 288 k-points, spin-polarised): 3.4 min on 32 vCPUs (Intel Xeon).", "PBE+D3 relaxation, 4 runs: from 19 s (14 atoms, 300 k-points, 8 steps) to 5.5 min (28 atoms, 150 k-points, spin-polarised, 8 steps) on 16 vCPUs (AMD EPYC), summing to 8.5 min.", "PBE+D3 single point with band energies, 2 runs (28 atoms, 288 k-points, spin-polarised): 1.8 min (bands at 238 k-points) and 3.8 min (bands at 22 k-points) on 16 vCPUs (AMD EPYC).", "s-dftd3, D3 dispersion energies at several volumes (14 atoms): 1 s on 4 vCPUs (AMD EPYC).", "Together these used 7.4 vCPU-hours."]}}